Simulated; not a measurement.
{"material": "amorphous La₀.₈Ti₀.₂O₁.₃₇N₀.₁₅ on 4H-SiC", "family": "amorphous insulators on GaN and silicon carbide", "design": {"channel": "4H-SiC", "host": "La", "guest": "Ti", "share": 0.2, "nitrogen": 0.1}, "what": "one periodic stack of amorphous La₀.₈Ti₀.₂O₁.₃₇N₀.₁₅ and 4H-SiC(0001), with two interfaces", "formula": "La28Ti7C120H24N6O59Si120", "method": "Quenched from the melt with the learned potential PET-MAD, and partly relaxed in r²SCAN with the channel's inner planes held. The barriers use this stack's line-up, HSE06 edges for the channel, and dielectric-dependent PBE0 edges for the vibrating glass. The channel is two mirrored halves, whose backs are capped with hydrogen and face each other across a gap.", "check_against_measurements": {"summary": "Barriers for holes were compared with 18 photoemission values from three groups, mostly of simple oxides on GaN. A change of insulator within one group's values was 0.63 eV off, against 1.03 eV for predicting no change, but among the metal oxides alone it was hardly better than predicting no change. Barriers for electrons failed the same check (1.6 eV off, no better than no change), and oxynitrides, the interface's own dipole and the other properties are unchecked.", "properties": {"barrier for holes": {"bar": "missed, with an error in a change of 0.63 eV, where 0.5 was allowed and predicting no change gives 1.03", "least_change_taken_as_resolved": "0.65 eV"}}, "failed": {"barrier for electrons": "an error in a change of 1.63 eV, against a bar of 0.50 and 1.60 for predicting no change"}}, "known_limit": "Against 12 measured cases on GaN and SiC, ten of this method's conduction edges were within about 0.8 eV, as often high as low. MgO's was about 3 eV too low, and that of an oxide of Al and Ti 1.5 eV too high. So a change in the barrier for electrons between insulators was no better than predicting none.", "caveats": ["By our own rule, a cell is partly crystallised if its cations' strongest Bragg peak is over half a perfect crystal's. Glassy ones have 0.15 to 0.4 of it, and some lie between.", "The hybrid's gaps of these glasses can miss those of real films by about 2 eV either way. Silica's is 9.9 eV against a measured 8.9 (Afanas'ev and Stesmans, 2000), and MgO's barriers on GaN are 2.3 eV for holes and 0.1 for electrons, against a measured 1.2 and 2.8 (Supardan and colleagues, 2019)."], "quench_ps": 13.8, "partly_crystallised": false, "strongest_bragg_peak_of_the_cations": 0.331, "barriers_ev": {"electrons": -0.434, "holes": 1.684}, "r2scan_gap_at_one_k_point_ev": 1.479, "largest_force_left_ev_angstrom": 0.604, "structure_from_learned_potential": {"lattice_angstrom": [[9.228, 5.328, 0.0], [-9.228, 5.328, 0.0], [0.0, 0.0, 45.909]], "sites_fractional": [["Si", 0.9947, 0.5109, 0.5989], ["Si", 0.1665, 0.8361, 0.5994], ["Si", 0.0034, 0.0028, 0.5973], ["Si", 0.171, 0.3324, 0.5979], ["Si", 0.3268, 0.6631, 0.6003], ["Si", 0.3359, 0.1698, 0.5969], ["Si", 0.5009, 0.4992, 0.5899], ["Si", 0.653, 0.8251, 0.5948], ["Si", 0.5013, 0.0026, 0.5972], ["Si", 0.6667, 0.3404, 0.5968], ["Si", 0.8278, 0.6701, 0.5969], ["Si", 0.8337, 0.1719, 0.5995], ["C", 0.166, 0.67, 0.5844], ["C", 0.3332, 0.0014, 0.584], ["C", 0.1675, 0.1675, 0.5828], ["C", 0.332, 0.5009, 0.5831], ["C", 0.4916, 0.8319, 0.583], ["C", 0.4996, 0.332, 0.5812], ["C", 0.6655, 0.6682, 0.5805], ["C", 0.8297, 0.9993, 0.5854], ["C", 0.6685, 0.1711, 0.584], ["C", 0.8296, 0.5046, 0.5826], ["C", 0.9997, 0.8346, 0.584], ["C", 0.0022, 0.338, 0.5857], ["Si", 0.1669, 0.6677, 0.5432], ["Si", 0.3329, 0.9995, 0.5427], ["Si", 0.1666, 0.1667, 0.5421], ["Si", 0.3326, 0.5004, 0.5418], ["Si", 0.4974, 0.8328, 0.5422], ["Si", 0.5, 0.3328, 0.5409], ["Si", 0.6669, 0.6668, 0.5405], ["Si", 0.8328, 0.0004, 0.543], ["Si", 0.6675, 0.1675, 0.5426], ["Si", 0.8332, 0.501, 0.5421], ["Si", 0.0004, 0.8333, 0.5427], ["Si", 0.0003, 0.3343, 0.5434], ["C", 0.1667, 0.5, 0.5285], ["C", 0.3333, 0.8333, 0.5285], ["C", 0.1667, 1.0, 0.5285], ["C", 0.3333, 0.3333, 0.5285], ["C", 0.5, 0.6667, 0.5285], ["C", 0.5, 0.1667, 0.5285], ["C", 0.6667, 0.5, 0.5285], ["C", 0.8333, 0.8333, 0.5285], ["C", 0.6667, 1.0, 0.5285], ["C", 0.8333, 0.3333, 0.5285], ["C", 0.0, 0.6667, 0.5285], ["C", 0.0, 0.1667, 0.5285], ["Si", 0.1667, 0.5, 0.4872], ["Si", 0.3333, 0.8333, 0.4872], ["Si", 0.1667, 1.0, 0.4872], ["Si", 0.3333, 0.3333, 0.4872], ["Si", 0.5, 0.6667, 0.4872], ["Si", 0.5, 0.1667, 0.4872], ["Si", 0.6667, 0.5, 0.4872], ["Si", 0.8333, 0.8333, 0.4872], ["Si", 0.6667, 1.0, 0.4872], ["Si", 0.8333, 0.3333, 0.4872], ["Si", 0.0, 0.6667, 0.4872], ["Si", 0.0, 0.1667, 0.4872], ["C", 0.1667, 0.6667, 0.4735], ["C", 0.3333, 0.0, 0.4735], ["C", 0.1667, 0.1667, 0.4735], ["C", 0.3333, 0.5, 0.4735], ["C", 0.5, 0.8333, 0.4735], ["C", 0.5, 0.3333, 0.4735], ["C", 0.6667, 0.6667, 0.4735], ["C", 0.8333, 0.0, 0.4735], ["C", 0.6667, 0.1667, 0.4735], ["C", 0.8333, 0.5, 0.4735], ["C", 0.0, 0.8333, 0.4735], ["C", 0.0, 0.3333, 0.4735], ["Si", 0.1667, 0.6667, 0.4324], ["Si", 0.3333, 0.0, 0.4324], ["Si", 0.1667, 0.1667, 0.4324], ["Si", 0.3333, 0.5, 0.4324], ["Si", 0.5, 0.8333, 0.4324], ["Si", 0.5, 0.3333, 0.4324], ["Si", 0.6667, 0.6667, 0.4324], ["Si", 0.8333, 0.0, 0.4324], ["Si", 0.6667, 0.1667, 0.4324], ["Si", 0.8333, 0.5, 0.4324], ["Si", 0.0, 0.8333, 0.4324], ["Si", 0.0, 0.3333, 0.4324], ["C", 1.0, 0.5, 0.4188], ["C", 0.1667, 0.8333, 0.4188], ["C", 0.0, 0.0, 0.4188], ["C", 0.1667, 0.3333, 0.4188], ["C", 0.3333, 0.6667, 0.4188], ["C", 0.3333, 0.1667, 0.4188], ["C", 0.5, 0.5, 0.4188], ["C", 0.6667, 0.8333, 0.4188], ["C", 0.5, 1.0, 0.4188], ["C", 0.6667, 0.3333, 0.4188], ["C", 0.8333, 0.6667, 0.4188], ["C", 0.8333, 0.1667, 0.4188], ["Si", 1.0, 0.5, 0.3775], ["Si", 0.1667, 0.8333, 0.3775], ["Si", 0.0, 0.0, 0.3775], ["Si", 0.1667, 0.3333, 0.3775], ["Si", 0.3333, 0.6667, 0.3775], ["Si", 0.3333, 0.1667, 0.3775], ["Si", 0.5, 0.5, 0.3775], ["Si", 0.6667, 0.8333, 0.3775], ["Si", 0.5, 1.0, 0.3775], ["Si", 0.6667, 0.3333, 0.3775], ["Si", 0.8333, 0.6667, 0.3775], ["Si", 0.8333, 0.1667, 0.3775], ["C", 0.1667, 0.6667, 0.3638], ["C", 0.3333, 0.0, 0.3638], ["C", 0.1667, 0.1667, 0.3638], ["C", 0.3333, 0.5, 0.3638], ["C", 0.5, 0.8333, 0.3638], ["C", 0.5, 0.3333, 0.3638], ["C", 0.6667, 0.6667, 0.3638], ["C", 0.8333, 0.0, 0.3638], ["C", 0.6667, 0.1667, 0.3638], ["C", 0.8333, 0.5, 0.3638], ["C", 0.0, 0.8333, 0.3638], ["C", 0.0, 0.3333, 0.3638], ["H", 0.1667, 0.6667, 0.3405], ["H", 0.3333, 0.0, 0.3405], ["H", 0.1667, 0.1667, 0.3405], ["H", 0.3333, 0.5, 0.3405], ["H", 0.5, 0.8333, 0.3405], ["H", 0.5, 0.3333, 0.3405], ["H", 0.6667, 0.6667, 0.3405], ["H", 0.8333, 0.0, 0.3405], ["H", 0.6667, 0.1667, 0.3405], ["H", 0.8333, 0.5, 0.3405], ["H", 0.0, 0.8333, 0.3405], ["H", 0.0, 0.3333, 0.3405], ["Si", 0.9959, 0.5054, 0.999], ["Si", 0.1676, 0.8329, 0.0004], ["Si", 0.9998, 0.0036, 0.0002], ["Si", 0.1683, 0.335, 0.9998], ["Si", 0.3252, 0.6602, 0.0001], ["Si", 0.3351, 0.1691, 0.9997], ["Si", 0.5021, 0.5052, 0.9999], ["Si", 0.6616, 0.8342, 0.9994], ["Si", 0.4972, 0.9995, 0.9985], ["Si", 0.668, 0.3413, 0.9996], ["Si", 0.8356, 0.6785, 0.0006], ["Si", 0.8331, 0.1704, 0.9973], ["C", 0.1632, 0.6659, 0.0141], ["C", 0.334, 0.0021, 0.0133], ["C", 0.1677, 0.1687, 0.0135], ["C", 0.3333, 0.4996, 0.0141], ["C", 0.4946, 0.8322, 0.013], ["C", 0.4999, 0.3363, 0.0134], ["C", 0.6662, 0.6715, 0.0139], ["C", 0.831, 0.0028, 0.0125], ["C", 0.6662, 0.1694, 0.0118], ["C", 0.8325, 0.5067, 0.0136], ["C", 0.0038, 0.8395, 0.0142], ["C", 0.9991, 0.3365, 0.012], ["Si", 0.1658, 0.6662, 0.0549], ["Si", 0.3337, 0.0004, 0.0546], ["Si", 0.167, 0.167, 0.0547], ["Si", 0.3334, 0.4998, 0.0549], ["Si", 0.4989, 0.8331, 0.0544], ["Si", 0.4999, 0.3338, 0.0547], ["Si", 0.6664, 0.6675, 0.0549], ["Si", 0.8327, 0.0007, 0.0543], ["Si", 0.6667, 0.167, 0.054], ["Si", 0.8333, 0.5012, 0.0547], ["Si", 0.0008, 0.8345, 0.055], ["Si", 0.9996, 0.3338, 0.0541], ["C", 0.1667, 0.5, 0.0684], ["C", 0.3333, 0.8333, 0.0684], ["C", 0.1667, 1.0, 0.0684], ["C", 0.3333, 0.3333, 0.0684], ["C", 0.5, 0.6667, 0.0684], ["C", 0.5, 0.1667, 0.0684], ["C", 0.6667, 0.5, 0.0684], ["C", 0.8333, 0.8333, 0.0684], ["C", 0.6667, 1.0, 0.0684], ["C", 0.8333, 0.3333, 0.0684], ["C", 0.0, 0.6667, 0.0684], ["C", 0.0, 0.1667, 0.0684], ["Si", 0.1667, 0.5, 0.1097], ["Si", 0.3333, 0.8333, 0.1097], ["Si", 0.1667, 1.0, 0.1097], ["Si", 0.3333, 0.3333, 0.1097], ["Si", 0.5, 0.6667, 0.1097], ["Si", 0.5, 0.1667, 0.1097], ["Si", 0.6667, 0.5, 0.1097], ["Si", 0.8333, 0.8333, 0.1097], ["Si", 0.6667, 1.0, 0.1097], ["Si", 0.8333, 0.3333, 0.1097], ["Si", 0.0, 0.6667, 0.1097], ["Si", 0.0, 0.1667, 0.1097], ["C", 0.1667, 0.6667, 0.1234], ["C", 0.3333, 0.0, 0.1234], ["C", 0.1667, 0.1667, 0.1234], ["C", 0.3333, 0.5, 0.1234], ["C", 0.5, 0.8333, 0.1234], ["C", 0.5, 0.3333, 0.1234], ["C", 0.6667, 0.6667, 0.1234], ["C", 0.8333, 0.0, 0.1234], ["C", 0.6667, 0.1667, 0.1234], ["C", 0.8333, 0.5, 0.1234], ["C", 0.0, 0.8333, 0.1234], ["C", 0.0, 0.3333, 0.1234], ["Si", 0.1667, 0.6667, 0.1645], ["Si", 0.3333, 0.0, 0.1645], ["Si", 0.1667, 0.1667, 0.1645], ["Si", 0.3333, 0.5, 0.1645], ["Si", 0.5, 0.8333, 0.1645], ["Si", 0.5, 0.3333, 0.1645], ["Si", 0.6667, 0.6667, 0.1645], ["Si", 0.8333, 0.0, 0.1645], ["Si", 0.6667, 0.1667, 0.1645], ["Si", 0.8333, 0.5, 0.1645], ["Si", 0.0, 0.8333, 0.1645], ["Si", 0.0, 0.3333, 0.1645], ["C", 1.0, 0.5, 0.1781], ["C", 0.1667, 0.8333, 0.1781], ["C", 0.0, 0.0, 0.1781], ["C", 0.1667, 0.3333, 0.1781], ["C", 0.3333, 0.6667, 0.1781], ["C", 0.3333, 0.1667, 0.1781], ["C", 0.5, 0.5, 0.1781], ["C", 0.6667, 0.8333, 0.1781], ["C", 0.5, 1.0, 0.1781], ["C", 0.6667, 0.3333, 0.1781], ["C", 0.8333, 0.6667, 0.1781], ["C", 0.8333, 0.1667, 0.1781], ["Si", 1.0, 0.5, 0.2194], ["Si", 0.1667, 0.8333, 0.2194], ["Si", 0.0, 0.0, 0.2194], ["Si", 0.1667, 0.3333, 0.2194], ["Si", 0.3333, 0.6667, 0.2194], ["Si", 0.3333, 0.1667, 0.2194], ["Si", 0.5, 0.5, 0.2194], ["Si", 0.6667, 0.8333, 0.2194], ["Si", 0.5, 1.0, 0.2194], ["Si", 0.6667, 0.3333, 0.2194], ["Si", 0.8333, 0.6667, 0.2194], ["Si", 0.8333, 0.1667, 0.2194], ["C", 0.1667, 0.6667, 0.2331], ["C", 0.3333, 0.0, 0.2331], ["C", 0.1667, 0.1667, 0.2331], ["C", 0.3333, 0.5, 0.2331], ["C", 0.5, 0.8333, 0.2331], ["C", 0.5, 0.3333, 0.2331], ["C", 0.6667, 0.6667, 0.2331], ["C", 0.8333, 0.0, 0.2331], ["C", 0.6667, 0.1667, 0.2331], ["C", 0.8333, 0.5, 0.2331], ["C", 0.0, 0.8333, 0.2331], ["C", 0.0, 0.3333, 0.2331], ["H", 0.1667, 0.6667, 0.2564], ["H", 0.3333, 0.0, 0.2564], ["H", 0.1667, 0.1667, 0.2564], ["H", 0.3333, 0.5, 0.2564], ["H", 0.5, 0.8333, 0.2564], ["H", 0.5, 0.3333, 0.2564], ["H", 0.6667, 0.6667, 0.2564], ["H", 0.8333, 0.0, 0.2564], ["H", 0.6667, 0.1667, 0.2564], ["H", 0.8333, 0.5, 0.2564], ["H", 0.0, 0.8333, 0.2564], ["H", 0.0, 0.3333, 0.2564], ["La", 0.3624, 0.3584, 0.9318], ["O", 0.6437, 0.0295, 0.9059], ["O", 0.6967, 0.7993, 0.8347], ["Ti", 0.1587, 0.8224, 0.8709], ["O", 0.3916, 0.7422, 0.712], ["La", 0.5435, 0.5702, 0.8692], ["La", 0.8177, 0.9777, 0.9293], ["O", 0.8346, 0.3739, 0.905], ["O", 0.6728, 0.3568, 0.9639], ["O", 0.3826, 0.0693, 0.6879], ["O", 0.001, 0.0089, 0.9643], ["O", 0.6315, 0.7201, 0.6878], ["O", 0.7295, 0.9274, 0.7497], ["La", 0.4738, 0.5443, 0.6532], ["O", 0.3462, 0.3042, 0.8521], ["N", 0.8092, 0.6125, 0.7141], ["Ti", 0.5835, 0.8027, 0.718], ["N", 0.4448, 0.3911, 0.6996], ["La", 0.8106, 0.1347, 0.7934], ["O", 0.1694, 0.8451, 0.6352], ["La", 0.8065, 0.5587, 0.9303], ["O", 0.7701, 0.6905, 0.7857], ["O", 0.1169, 0.6422, 0.7053], ["O", 0.042, 0.1119, 0.807], ["O", 0.1737, 0.3324, 0.964], ["La", 0.9076, 0.822, 0.742], ["O", 0.172, 0.8281, 0.9648], ["O", 0.305, 0.5318, 0.897], ["O", 0.0075, 0.7963, 0.8941], ["O", 0.9607, 0.2937, 0.7567], ["La", 0.6356, 0.2039, 0.667], ["Ti", 0.6066, 0.5216, 0.7218], ["O", 0.9668, 0.9595, 0.6971], ["O", 0.3369, 0.3934, 0.7857], ["O", 0.3052, 0.7904, 0.8858], ["O", 0.6183, 0.7858, 0.6292], ["O", 0.8367, 0.1744, 0.9607], ["O", 0.5123, 0.0054, 0.6328], ["La", 0.0312, 0.3757, 0.9319], ["La", 0.0792, 0.2085, 0.8575], ["O", 0.5068, 0.5104, 0.9643], ["La", 0.5445, 0.7208, 0.7902], ["O", 0.7276, 0.5352, 0.8415], ["La", 0.8305, 0.3766, 0.8547], ["La", 0.4464, 0.7814, 0.9314], ["O", 0.3386, 0.1694, 0.9633], ["O", 0.3498, 0.9345, 0.7492], ["O", 0.3849, 0.6568, 0.8405], ["La", 0.3166, 0.9028, 0.8005], ["O", 0.1931, 0.3306, 0.6334], ["La", 0.8837, 0.7654, 0.8267], ["La", 0.203, 0.1425, 0.6692], ["N", 0.3191, 0.6398, 0.6373], ["La", 0.2772, 0.4494, 0.7361], ["O", 0.0792, 0.4226, 0.8588], ["La", 0.0624, 0.416, 0.6615], ["La", 0.5873, 0.3759, 0.8011], ["La", 0.8828, 0.467, 0.7421], ["Ti", 0.2306, 0.7438, 0.739], ["La", 0.9474, 0.678, 0.667], ["O", 0.6509, 0.8356, 0.9636], ["O", 0.0957, 0.6744, 0.8453], ["O", 0.0663, 0.7337, 0.7588], ["O", 0.0377, 0.162, 0.9054], ["O", 0.8444, 0.7066, 0.9656], ["O", 0.3564, 0.1243, 0.902], ["O", 0.8028, 0.6845, 0.6316], ["O", 0.3045, 0.6365, 0.965], ["N", 0.2244, 0.981, 0.8459], ["La", 0.1499, 0.9698, 0.9349], ["O", 0.6606, 0.989, 0.6937], ["O", 0.8347, 0.1746, 0.6357], ["Ti", 0.3778, 0.1557, 0.8623], ["O", 0.8281, 0.1492, 0.8444], ["O", 0.6571, 0.3527, 0.6316], ["O", 0.1771, 0.1621, 0.7487], ["O", 0.1298, 0.2991, 0.6975], ["Ti", 0.2178, 0.1991, 0.7869], ["La", 0.4, 0.1637, 0.7326], ["N", 0.9773, 0.5323, 0.6347], ["O", 0.5461, 0.9414, 0.8053], ["O", 0.3588, 0.143, 0.7895], ["O", 0.3521, 0.1885, 0.6316], ["O", 0.4925, 0.9934, 0.9625], ["O", 0.5525, 0.1923, 0.8481], ["O", 0.2813, 0.6561, 0.7666], ["O", 0.8474, 0.3216, 0.6987], ["La", 0.7962, 0.9363, 0.6582], ["O", 0.7759, 0.3356, 0.7985], ["Ti", 0.2419, 0.6011, 0.8661], ["La", 0.3495, 0.8365, 0.6665], ["La", 0.5883, 0.1837, 0.9285], ["O", 0.6252, 0.7762, 0.8963], ["O", 0.9823, 0.5084, 0.9632], ["O", 0.6146, 0.3776, 0.7484], ["La", 0.6039, 0.9383, 0.8594], ["La", 0.9002, 0.1435, 0.7182], ["N", 0.5392, 0.6321, 0.7422], ["O", 0.5813, 0.4431, 0.9051], ["O", 0.0153, 0.0131, 0.6328]]}, "structure_after_r2scan": {"lattice_angstrom": [[9.228, 5.328, 0.0], [-9.228, 5.328, 0.0], [0.0, 0.0, 45.909]], "sites_fractional": [["Si", 0.9938, 0.5, 0.6009], ["Si", 0.1693, 0.8338, 0.5996], ["Si", 0.0064, 0.0007, 0.5969], ["Si", 0.1697, 0.3285, 0.5979], ["Si", 0.3265, 0.6617, 0.6004], ["Si", 0.3362, 0.1699, 0.5965], ["Si", 0.4975, 0.4995, 0.5849], ["Si", 0.6517, 0.8234, 0.5957], ["Si", 0.5035, 0.0043, 0.5977], ["Si", 0.6676, 0.3424, 0.5965], ["Si", 0.8316, 0.6682, 0.5971], ["Si", 0.8352, 0.1653, 0.5994], ["C", 0.1632, 0.6649, 0.5851], ["C", 0.3347, 0.0013, 0.5843], ["C", 0.1683, 0.166, 0.5825], ["C", 0.3306, 0.4994, 0.583], ["C", 0.4927, 0.8323, 0.5834], ["C", 0.5, 0.3334, 0.5811], ["C", 0.6662, 0.6663, 0.5814], ["C", 0.8306, 0.9948, 0.5853], ["C", 0.6705, 0.1724, 0.5846], ["C", 0.8332, 0.5036, 0.5832], ["C", 0.0014, 0.8323, 0.5841], ["C", 0.0016, 0.3331, 0.5856], ["Si", 0.1661, 0.6668, 0.5436], ["Si", 0.3327, 0.9991, 0.5429], ["Si", 0.1662, 0.1658, 0.542], ["Si", 0.3313, 0.5001, 0.5411], ["Si", 0.4976, 0.8334, 0.5425], ["Si", 0.5, 0.3321, 0.5402], ["Si", 0.668, 0.6675, 0.5403], ["Si", 0.8327, 0.9996, 0.543], ["Si", 0.6683, 0.1681, 0.5429], ["Si", 0.8346, 0.501, 0.5424], ["Si", 0.0011, 0.8326, 0.5427], ["Si", 0.9999, 0.3331, 0.5435], ["C", 0.1667, 0.5, 0.5285], ["C", 0.3333, 0.8333, 0.5285], ["C", 0.1667, 1.0, 0.5285], ["C", 0.3333, 0.3333, 0.5285], ["C", 0.5, 0.6667, 0.5285], ["C", 0.5, 0.1667, 0.5285], ["C", 0.6667, 0.5, 0.5285], ["C", 0.8333, 0.8333, 0.5285], ["C", 0.6667, 1.0, 0.5285], ["C", 0.8333, 0.3333, 0.5285], ["C", 0.0, 0.6667, 0.5285], ["C", 0.0, 0.1667, 0.5285], ["Si", 0.1667, 0.5, 0.4872], ["Si", 0.3333, 0.8333, 0.4872], ["Si", 0.1667, 1.0, 0.4872], ["Si", 0.3333, 0.3333, 0.4872], ["Si", 0.5, 0.6667, 0.4872], ["Si", 0.5, 0.1667, 0.4872], ["Si", 0.6667, 0.5, 0.4872], ["Si", 0.8333, 0.8333, 0.4872], ["Si", 0.6667, 1.0, 0.4872], ["Si", 0.8333, 0.3333, 0.4872], ["Si", 0.0, 0.6667, 0.4872], ["Si", 0.0, 0.1667, 0.4872], ["C", 0.1667, 0.6667, 0.4735], ["C", 0.3333, 0.0, 0.4735], ["C", 0.1667, 0.1667, 0.4735], ["C", 0.3333, 0.5, 0.4735], ["C", 0.5, 0.8333, 0.4735], ["C", 0.5, 0.3333, 0.4735], ["C", 0.6667, 0.6667, 0.4735], ["C", 0.8333, 0.0, 0.4735], ["C", 0.6667, 0.1667, 0.4735], ["C", 0.8333, 0.5, 0.4735], ["C", 0.0, 0.8333, 0.4735], ["C", 0.0, 0.3333, 0.4735], ["Si", 0.1667, 0.6667, 0.4324], ["Si", 0.3333, 0.0, 0.4324], ["Si", 0.1667, 0.1667, 0.4324], ["Si", 0.3333, 0.5, 0.4324], ["Si", 0.5, 0.8333, 0.4324], ["Si", 0.5, 0.3333, 0.4324], ["Si", 0.6667, 0.6667, 0.4324], ["Si", 0.8333, 0.0, 0.4324], ["Si", 0.6667, 0.1667, 0.4324], ["Si", 0.8333, 0.5, 0.4324], ["Si", 0.0, 0.8333, 0.4324], ["Si", 0.0, 0.3333, 0.4324], ["C", 1.0, 0.5, 0.4188], ["C", 0.1667, 0.8333, 0.4188], ["C", 0.0, 0.0, 0.4188], ["C", 0.1667, 0.3333, 0.4188], ["C", 0.3333, 0.6667, 0.4188], ["C", 0.3333, 0.1667, 0.4188], ["C", 0.5, 0.5, 0.4188], ["C", 0.6667, 0.8333, 0.4188], ["C", 0.5, 1.0, 0.4188], ["C", 0.6667, 0.3333, 0.4188], ["C", 0.8333, 0.6667, 0.4188], ["C", 0.8333, 0.1667, 0.4188], ["Si", 1.0, 0.5, 0.3775], ["Si", 0.1667, 0.8333, 0.3775], ["Si", 0.0, 0.0, 0.3775], ["Si", 0.1667, 0.3333, 0.3775], ["Si", 0.3333, 0.6667, 0.3775], ["Si", 0.3333, 0.1667, 0.3775], ["Si", 0.5, 0.5, 0.3775], ["Si", 0.6667, 0.8333, 0.3775], ["Si", 0.5, 1.0, 0.3775], ["Si", 0.6667, 0.3333, 0.3775], ["Si", 0.8333, 0.6667, 0.3775], ["Si", 0.8333, 0.1667, 0.3775], ["C", 0.1667, 0.6667, 0.3638], ["C", 0.3333, 0.0, 0.3638], ["C", 0.1667, 0.1667, 0.3638], ["C", 0.3333, 0.5, 0.3638], ["C", 0.5, 0.8333, 0.3638], ["C", 0.5, 0.3333, 0.3638], ["C", 0.6667, 0.6667, 0.3638], ["C", 0.8333, 0.0, 0.3638], ["C", 0.6667, 0.1667, 0.3638], ["C", 0.8333, 0.5, 0.3638], ["C", 0.0, 0.8333, 0.3638], ["C", 0.0, 0.3333, 0.3638], ["H", 0.1667, 0.6667, 0.3405], ["H", 0.3333, 0.0, 0.3405], ["H", 0.1667, 0.1667, 0.3405], ["H", 0.3333, 0.5, 0.3405], ["H", 0.5, 0.8333, 0.3405], ["H", 0.5, 0.3333, 0.3405], ["H", 0.6667, 0.6667, 0.3405], ["H", 0.8333, 0.0, 0.3405], ["H", 0.6667, 0.1667, 0.3405], ["H", 0.8333, 0.5, 0.3405], ["H", 0.0, 0.8333, 0.3405], ["H", 0.0, 0.3333, 0.3405], ["Si", 0.9989, 0.5, 0.9995], ["Si", 0.1639, 0.8288, 0.0], ["Si", 0.0042, 0.0003, 0.0005], ["Si", 0.1749, 0.3323, 0.0007], ["Si", 0.3252, 0.6597, 0.0004], ["Si", 0.3354, 0.1654, 0.001], ["Si", 0.5027, 0.5093, 0.0011], ["Si", 0.6665, 0.8343, 0.0007], ["Si", 0.4973, 0.9955, 0.9978], ["Si", 0.667, 0.3394, 0.9989], ["Si", 0.8339, 0.6738, 0.0003], ["Si", 0.837, 0.1676, 0.9973], ["C", 0.1633, 0.6642, 0.0142], ["C", 0.3337, 0.9974, 0.0132], ["C", 0.1691, 0.1653, 0.0144], ["C", 0.3338, 0.5004, 0.0149], ["C", 0.4967, 0.8305, 0.0129], ["C", 0.5006, 0.3369, 0.0132], ["C", 0.6687, 0.6709, 0.0148], ["C", 0.8355, 0.0022, 0.0128], ["C", 0.6675, 0.1677, 0.0108], ["C", 0.8337, 0.5031, 0.013], ["C", 0.0016, 0.8345, 0.0143], ["C", 0.0028, 0.333, 0.0121], ["Si", 0.1657, 0.6661, 0.0549], ["Si", 0.3334, 0.9991, 0.0545], ["Si", 0.167, 0.1662, 0.0551], ["Si", 0.3333, 0.5, 0.0553], ["Si", 0.4989, 0.8327, 0.0544], ["Si", 0.5002, 0.3341, 0.0546], ["Si", 0.6671, 0.6675, 0.0552], ["Si", 0.8338, 0.0007, 0.0544], ["Si", 0.6668, 0.1666, 0.0536], ["Si", 0.8335, 0.5007, 0.0544], ["Si", 0.0003, 0.8335, 0.055], ["Si", 0.0003, 0.333, 0.0541], ["C", 0.1667, 0.5, 0.0684], ["C", 0.3333, 0.8333, 0.0684], ["C", 0.1667, 1.0, 0.0684], ["C", 0.3333, 0.3333, 0.0684], ["C", 0.5, 0.6667, 0.0684], ["C", 0.5, 0.1667, 0.0684], ["C", 0.6667, 0.5, 0.0684], ["C", 0.8333, 0.8333, 0.0684], ["C", 0.6667, 1.0, 0.0684], ["C", 0.8333, 0.3333, 0.0684], ["C", 0.0, 0.6667, 0.0684], ["C", 0.0, 0.1667, 0.0684], ["Si", 0.1667, 0.5, 0.1097], ["Si", 0.3333, 0.8333, 0.1097], ["Si", 0.1667, 1.0, 0.1097], ["Si", 0.3333, 0.3333, 0.1097], ["Si", 0.5, 0.6667, 0.1097], ["Si", 0.5, 0.1667, 0.1097], ["Si", 0.6667, 0.5, 0.1097], ["Si", 0.8333, 0.8333, 0.1097], ["Si", 0.6667, 1.0, 0.1097], ["Si", 0.8333, 0.3333, 0.1097], ["Si", 0.0, 0.6667, 0.1097], ["Si", 0.0, 0.1667, 0.1097], ["C", 0.1667, 0.6667, 0.1234], ["C", 0.3333, 0.0, 0.1234], ["C", 0.1667, 0.1667, 0.1234], ["C", 0.3333, 0.5, 0.1234], ["C", 0.5, 0.8333, 0.1234], ["C", 0.5, 0.3333, 0.1234], ["C", 0.6667, 0.6667, 0.1234], ["C", 0.8333, 0.0, 0.1234], ["C", 0.6667, 0.1667, 0.1234], ["C", 0.8333, 0.5, 0.1234], ["C", 0.0, 0.8333, 0.1234], ["C", 0.0, 0.3333, 0.1234], ["Si", 0.1667, 0.6667, 0.1645], ["Si", 0.3333, 0.0, 0.1645], ["Si", 0.1667, 0.1667, 0.1645], ["Si", 0.3333, 0.5, 0.1645], ["Si", 0.5, 0.8333, 0.1645], ["Si", 0.5, 0.3333, 0.1645], ["Si", 0.6667, 0.6667, 0.1645], ["Si", 0.8333, 0.0, 0.1645], ["Si", 0.6667, 0.1667, 0.1645], ["Si", 0.8333, 0.5, 0.1645], ["Si", 0.0, 0.8333, 0.1645], ["Si", 0.0, 0.3333, 0.1645], ["C", 1.0, 0.5, 0.1781], ["C", 0.1667, 0.8333, 0.1781], ["C", 0.0, 0.0, 0.1781], ["C", 0.1667, 0.3333, 0.1781], ["C", 0.3333, 0.6667, 0.1781], ["C", 0.3333, 0.1667, 0.1781], ["C", 0.5, 0.5, 0.1781], ["C", 0.6667, 0.8333, 0.1781], ["C", 0.5, 1.0, 0.1781], ["C", 0.6667, 0.3333, 0.1781], ["C", 0.8333, 0.6667, 0.1781], ["C", 0.8333, 0.1667, 0.1781], ["Si", 1.0, 0.5, 0.2194], ["Si", 0.1667, 0.8333, 0.2194], ["Si", 0.0, 0.0, 0.2194], ["Si", 0.1667, 0.3333, 0.2194], ["Si", 0.3333, 0.6667, 0.2194], ["Si", 0.3333, 0.1667, 0.2194], ["Si", 0.5, 0.5, 0.2194], ["Si", 0.6667, 0.8333, 0.2194], ["Si", 0.5, 1.0, 0.2194], ["Si", 0.6667, 0.3333, 0.2194], ["Si", 0.8333, 0.6667, 0.2194], ["Si", 0.8333, 0.1667, 0.2194], ["C", 0.1667, 0.6667, 0.2331], ["C", 0.3333, 0.0, 0.2331], ["C", 0.1667, 0.1667, 0.2331], ["C", 0.3333, 0.5, 0.2331], ["C", 0.5, 0.8333, 0.2331], ["C", 0.5, 0.3333, 0.2331], ["C", 0.6667, 0.6667, 0.2331], ["C", 0.8333, 0.0, 0.2331], ["C", 0.6667, 0.1667, 0.2331], ["C", 0.8333, 0.5, 0.2331], ["C", 0.0, 0.8333, 0.2331], ["C", 0.0, 0.3333, 0.2331], ["H", 0.1667, 0.6667, 0.2564], ["H", 0.3333, 0.0, 0.2564], ["H", 0.1667, 0.1667, 0.2564], ["H", 0.3333, 0.5, 0.2564], ["H", 0.5, 0.8333, 0.2564], ["H", 0.5, 0.3333, 0.2564], ["H", 0.6667, 0.6667, 0.2564], ["H", 0.8333, 0.0, 0.2564], ["H", 0.6667, 0.1667, 0.2564], ["H", 0.8333, 0.5, 0.2564], ["H", 0.0, 0.8333, 0.2564], ["H", 0.0, 0.3333, 0.2564], ["La", 0.4317, 0.3626, 0.9348], ["O", 0.6582, 0.9975, 0.9067], ["O", 0.7379, 0.7805, 0.8328], ["Ti", 0.1685, 0.7757, 0.8718], ["O", 0.4093, 0.6951, 0.7105], ["La", 0.5986, 0.5591, 0.8687], ["La", 0.8399, 0.9517, 0.9299], ["O", 0.8776, 0.3663, 0.9045], ["O", 0.6653, 0.355, 0.963], ["O", 0.3732, 0.0328, 0.6882], ["O", 0.0162, 0.0027, 0.9648], ["O", 0.6599, 0.6875, 0.6876], ["O", 0.7569, 0.8993, 0.7491], ["La", 0.5303, 0.4969, 0.6526], ["O", 0.3856, 0.2671, 0.85], ["N", 0.8426, 0.5937, 0.7152], ["Ti", 0.6046, 0.7668, 0.7171], ["N", 0.4986, 0.3663, 0.6954], ["La", 0.8401, 0.1087, 0.7932], ["O", 0.1761, 0.8403, 0.6355], ["La", 0.8668, 0.5708, 0.9311], ["O", 0.8007, 0.6636, 0.7818], ["O", 0.1514, 0.6519, 0.702], ["O", 0.0713, 0.0547, 0.8068], ["O", 0.1967, 0.3286, 0.9652], ["La", 0.9522, 0.8117, 0.7407], ["O", 0.1551, 0.8175, 0.9645], ["O", 0.3637, 0.5043, 0.8984], ["O", 0.0379, 0.7866, 0.8959], ["O", 0.9955, 0.2651, 0.7566], ["La", 0.6913, 0.2265, 0.6633], ["Ti", 0.6406, 0.4981, 0.722], ["O", 0.9852, 0.9328, 0.6949], ["O", 0.3532, 0.3424, 0.785], ["O", 0.2817, 0.7128, 0.8919], ["O", 0.6162, 0.7806, 0.6302], ["O", 0.8474, 0.17, 0.9604], ["O", 0.5223, 0.0167, 0.6332], ["La", 0.0632, 0.3643, 0.9337], ["La", 0.1161, 0.1803, 0.8573], ["O", 0.5078, 0.5347, 0.9658], ["La", 0.5927, 0.7069, 0.7892], ["O", 0.7532, 0.5069, 0.8382], ["La", 0.8737, 0.3668, 0.8543], ["La", 0.47, 0.7597, 0.9337], ["O", 0.3415, 0.1623, 0.9651], ["O", 0.396, 0.9036, 0.7477], ["O", 0.4312, 0.6589, 0.8438], ["La", 0.3411, 0.8578, 0.8004], ["O", 0.1924, 0.3241, 0.633], ["La", 0.9235, 0.7414, 0.822], ["La", 0.2151, 0.119, 0.6691], ["N", 0.3148, 0.6366, 0.6369], ["La", 0.2984, 0.4172, 0.7385], ["O", 0.1246, 0.4032, 0.8601], ["La", 0.1234, 0.445, 0.6644], ["La", 0.6055, 0.3366, 0.8022], ["La", 0.9054, 0.4428, 0.746], ["Ti", 0.2625, 0.7204, 0.7371], ["La", 0.9757, 0.6791, 0.6669], ["O", 0.666, 0.8403, 0.9649], ["O", 0.0739, 0.6403, 0.8441], ["O", 0.1089, 0.7235, 0.7599], ["O", 0.069, 0.1283, 0.9045], ["O", 0.8328, 0.6919, 0.965], ["O", 0.4092, 0.1222, 0.9036], ["O", 0.8083, 0.6759, 0.6326], ["O", 0.3018, 0.6384, 0.9651], ["N", 0.2844, 0.9389, 0.8493], ["La", 0.1849, 0.9828, 0.9333], ["O", 0.6694, 0.952, 0.6941], ["O", 0.8325, 0.154, 0.6355], ["Ti", 0.4249, 0.1282, 0.8637], ["O", 0.8735, 0.1323, 0.8433], ["O", 0.6515, 0.3654, 0.6315], ["O", 0.2027, 0.1143, 0.7461], ["O", 0.154, 0.2818, 0.6979], ["Ti", 0.2402, 0.1479, 0.7847], ["La", 0.4373, 0.1305, 0.7317], ["N", 0.9666, 0.4933, 0.6378], ["O", 0.5792, 0.9177, 0.8037], ["O", 0.3818, 0.097, 0.7888], ["O", 0.3634, 0.2021, 0.631], ["O", 0.4941, 0.9841, 0.9618], ["O", 0.6054, 0.1748, 0.8515], ["O", 0.2917, 0.6136, 0.7647], ["O", 0.8573, 0.2965, 0.7032], ["La", 0.8075, 0.9127, 0.6572], ["O", 0.8012, 0.3072, 0.796], ["Ti", 0.2897, 0.5682, 0.8703], ["La", 0.3942, 0.8348, 0.667], ["La", 0.6408, 0.1782, 0.9294], ["O", 0.6752, 0.7642, 0.8955], ["O", 0.99, 0.4922, 0.9635], ["O", 0.6402, 0.3557, 0.749], ["La", 0.647, 0.9215, 0.8592], ["La", 0.9187, 0.1221, 0.7169], ["N", 0.559, 0.5986, 0.742], ["O", 0.6414, 0.4482, 0.9057], ["O", 0.0252, 0.0078, 0.6324]]}, "definitions": "The barrier for holes is the channel's valence edge less the insulator's, and that for electrons is the insulator's conduction edge less the channel's. By our own rule, the glass's valence edge passes over one filled level for every 20 anions, which in oxides usually puts it 0.2 to 0.7 eV under the highest, and with nitrogen can put it further. Its conduction edge passes over up to as many empty levels that are spread over fewer than ten atoms.", "run_times": ["r²SCAN and HSE06 on the channel's crystal (8 atoms): 8 s on 16 vCPUs (Intel Xeon).", "melt, quench and vibrations of the glass with PET-MAD, 6 runs (101 atoms): 1,390 to 2,125 s each on 4 vCPUs (AMD EPYC).", "r²SCAN relaxation of the glass in the DFT code, 6 runs (101 atoms): 418 to 1,112 s each on 16 vCPUs (AMD EPYC, Intel Xeon).", "levels of the glass in the DFT code, once with HSE06 and twice with dielectric-dependent PBE0, 6 runs (101 atoms): 565 to 717 s each on 16 vCPUs (Intel Xeon).", "melt and quench of the insulator on the channel with PET-MAD, 10 runs (268 atoms): 666 to 2,121 s each on 16 vCPUs (AMD EPYC, Intel Xeon).", "r²SCAN relaxation of the stack in the DFT code, 10 runs (364 atoms): 307 to 1,078 s each on 16 vCPUs (Intel Xeon)."]}